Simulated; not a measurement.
{"formula": "CaSn4Se5", "space_group": "Immm", "property": "refractive index and optical absorption", "method": {"name": "r²SCAN+rVV10 by independent particles, moved to HSE06's gap, without excitons, local fields, phonons or spin–orbit coupling", "program": "dft", "known_error": "In our tests on 54 crystals with direct gaps over 1.2 eV, it missed the refractive index measured below the gap by 3% on average, while Abbe numbers were about a quarter too high, and absorption near the edge was often only half the measured."}, "notes": ["Coordinates of k are in the reciprocal axes of the conventional cell.", "The remaining notes are on the crystal's structure and ground state.", "The ground state's two gaps alone don't show whether spin–orbit coupling has inverted the bands."], "caution": "Some of these results are doubtful; see the notes after them.", "structure": {"cell": {"a": 4.233, "b": 5.978, "c": 21.229}, "sites": [["Ca", "2a", 0, 0, 0], ["Sn", "4i", 0, 0, 0.2007], ["Sn", "4i", 0, 0, 0.4007], ["Se", "2d", 0.5, 0, 0.5], ["Se", "4j", 0.5, 0, 0.0977], ["Se", "4j", 0.5, 0, 0.2997]], "relaxed_in": "r²SCAN+rVV10", "starting_structure": "a calculated one from the Alexandria database"}, "values": {"refractive_index_at_long_wavelengths": 4.75, "electronic_permittivity": 22.6, "refractive_index_at_589_nm": 4.84, "refractive_index_at_589_nm_by_polarisation": {"along a": 4.54, "along b": 4.88, "along c": 5.12}, "birefringence_at_long_wavelengths": 0.837, "birefringence_at_589_nm": 0.582, "abbe_number": null, "onset_of_direct_absorption_at_1_per_μm_eV": 0.55, "onset_above_band_gap_eV": 0.27, "onset_of_direct_absorption_at_10_per_μm_eV": 1.26, "direct_absorption_at_589_nm_per_μm": 60, "efficiency_of_an_ideal_solar_cell_0.5_μm_thick_by_direct_absorption_percent": 4.2}, "ground_state": {"method": "r²SCAN+rVV10", "program": "dft", "energy_above_hull_meV_per_atom": 51, "magnetic_order": "none"}, "notes_on_the_results": {"notes": ["Every transition is moved up by 0.15 eV, which makes the least direct gap 0.40 eV, as in HSE06. The band gap in HSE06 is 0.29 eV, and without phonons nothing is absorbed between the two.", "The transition across r²SCAN+rVV10's least direct gap, at a point near k = (0, 0.48, 0), is weak: its Kane energy 2|p|²/m is 0.36 eV, as a mean over polarisations (0.00 along a, 0.00 along b and 1.1 along c). The first transition at that point whose mean Kane energy is 1 eV or more lies 0.18 eV higher.", "Some polarisation reaches 1 per μm at 0.48 eV, and at 0.68 eV all of them do, a spread of 0.20 eV. By axis, it is first reached at 0.68 eV along a, 0.54 eV along b and 0.48 eV along c.", "Up to 7 eV, the mean ε₂, smoothed, has a peak of 29 at 2.4 eV.", "Light of 589 nm lies above the direct gap, so the index there is the real part of a complex one, which we haven't tested and which can change fast with the wavelength. The mean index doesn't rise from 656 nm to 486, where it is 5.39 and 4.05, so it has no Abbe number.", "Sunlight (AM1.5G) offers 69.0 mA/cm² above the band gap of 0.29 eV, of which a film 500 nm thick on a mirror, with no reflection at its front, absorbs 65.0. With only the radiative loss of a perfect absorber with that gap, a film's efficiency would be 4.2%.", "Spin–orbit coupling, which is left out, narrows the least direct gap by 0.10 eV, and may move the onsets by as much. A solar cell's efficiency could be far from this one.", "Spin–orbit coupling may invert these bands, which would make this spectrum's edge false.", "The onsets share the error of HSE06's gap. In our tests on 27 semiconductors to which it gave under 1 eV, HSE06 missed the measured gap by 0.2 eV on average.", "The remaining notes are on the crystal's structure and ground state.", "In r²SCAN+rVV10, a gap as narrow as this crystal's is often half the real one, or less."]}, "run_times": {"this_property": ["HSE06 single point with band energies, 3 runs (10 atoms, 64 k-points): from 3.4 min (bands at 9 k-points) to 4.2 min (bands at 10 k-points) on 16 vCPUs, summing to 11 min.", "r²SCAN+rVV10 single point with independent-particle optics, 2 runs (10 atoms, 120 k-points): 29 s (1 k-point for the optics, 19 empty bands) and 18 min (54 empty bands) on 4 vCPUs (Intel Xeon).", "Together these used 4.2 vCPU-hours."]}}